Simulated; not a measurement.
{"formula": "Cs3Ba2NpSe6", "space_group": "C2/m", "property": "altermagnetism and spin splitting", "method": {"name": "r²SCAN+rVV10", "program": "dft", "known_error": "Its classing of a given order agreed with a second analysis for all 137 antiferromagnets in our tests, so it is as sure as the calculated order and structure."}, "notes": ["These values belong to the calculated collinear order, which may well not be the real one, and another order would have others.", "In the calculated order, spins are opposed in all of the Np–Np pairs at 7.90 Å and in none at 7.93 Å. The real crystal's pattern can be another.", "The values leave out spin–orbit coupling.", "The remaining notes are on the crystal's structure and ground state.", "A partly filled 5f shell has several states in r²SCAN, and a calculation can end in one that is up to 0.1 eV per atom above the lowest, with another gap and another ranking of the magnetic orders.", "The moments on neptunium are the spins alone, without the orbital moment, which opposes the spin and is usually as large or larger. The real moments on neptunium, and their order, may be quite different, or they may vanish.", "r²SCAN puts the filled 5f levels of neptunium too high and the empty ones too low, so the real gap may be much wider than r²SCAN's.", "With spin–orbit coupling a gap in r²SCAN+rVV10 is usually too narrow, so it needn't be nearer the real one than the gap without.", "r²SCAN+rVV10 can choose the wrong magnetic order, or give one to a crystal that really has none."], "caution": "The crystal's structure or ground state is in some doubt; see the notes after the results.", "structure": {"cell": {"a": 7.93, "b": 13.665, "c": 8.657, "beta": 107.65}, "sites": [["Cs", "2a", 0, 0, 0], ["Cs", "4g", 0, 0.3229, 0], ["Ba", "4h", 0, 0.1655, 0.5], ["Np", "2d", 0, 0.5, 0.5], ["Se", "4i", 0.2805, 0, 0.6998], ["Se", "8j", 0.2091, 0.3555, 0.6945]], "relaxed_in": "r²SCAN+rVV10", "starting_structure": "a calculated one from the Alexandria database"}, "values": {"is_altermagnet": false, "largest_spin_moment_within_a_sphere_μB": 2.67}, "ground_state": {"method": "r²SCAN+rVV10", "program": "dft", "energy_above_hull_meV_per_atom": 22, "magnetic_order": "antiferromagnetic"}, "notes_on_the_results": {"notes": ["It isn't an altermagnet, since a translation takes one spin's atoms to the other's, which makes the two spins' bands the same at every k-point. None of the orders that were searched is one.", "The remaining notes are on the crystal's structure and ground state.", "The ground state's band edges weren't searched for again with spin–orbit coupling, so its gap with that may be too wide."]}}